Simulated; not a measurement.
{"formula": "Ca2HfS4", "space_group": "Cmmm", "property": "band gap under pressure", "method": {"name": "r²SCAN, from cells of slightly less and more volume with the shape and atoms relaxed, at 0 K", "program": "dft", "known_error": "In our tests of r²SCAN on nine mostly stiff crystals without moments, the gap's dE/d ln V was on average 1.0 eV from the measured one and its dE/dP 7 meV per GPa, though a soft crystal's error per GPa can be many times that."}, "notes": ["The slopes leave out spin–orbit coupling, which can change them.", "The remaining notes are on the crystal's structure and ground state.", "The gap in r²SCAN is typically 20 to 30% too narrow, by our tests."], "structure": {"cell": {"a": 8.13, "b": 11.184, "c": 3.828}, "sites": [["Ca", "4e", 0.25, 0.25, 0], ["Hf", "2c", 0.5, 0, 0.5], ["S", "4g", 0.286, 0, 0], ["S", "4j", 0, 0.2713, 0.5]], "relaxed_in": "r²SCAN", "starting_structure": "a guess, made by putting other elements into another crystal's structure, and relaxing or resizing it with learned potentials"}, "values": {"gap_slope_with_pressure_meV_per_GPa": -35.4, "gap_slope_with_log_volume_eV": 1.71, "least_direct_gap_slope_with_log_volume_eV": 1.71, "hydrostatic_bulk_modulus_GPa": 48.2}, "ground_state": {"method": "r²SCAN", "program": "dft", "energy_above_hull_meV_per_atom": 4, "band_gap_eV": 2.08, "band_gap_with_spin_orbit_eV": 2.06, "magnetic_order": "none"}, "notes_on_the_results": {"notes": ["With 2% less and more volume (steps of 0.02 in ln V), and the shape and atoms relaxed, the pressure changes by +1.00 and −0.93 GPa, which is a bulk modulus of 48.2 GPa. Each 1% of volume changes a by 0.43%, b by 0.33% and c by 0.24%.", "The r²SCAN gap changes by −36 meV when squeezed and by +32 meV when stretched, so dE/d ln V is 1.71 eV and dE/dP is −35.4 meV per GPa.", "The gap stays direct, so the least direct gap has nearly the same slope."]}, "run_times": {"this_property": ["r²SCAN relaxation in a fixed cell, 6 runs (7 atoms, 240 k-points): from 8 s (1 step) to 15 s (3 steps) on 16 vCPUs (AMD EPYC), summing to 64 s.", "r²SCAN single point with band energies, 3 runs (7 atoms, 54 k-points, bands at 48 k-points): 10 to 12 s each on 4 vCPUs (AMD EPYC), summing to 33 s.", "Together these used 19 vCPU-minutes."]}}